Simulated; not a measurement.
{"formula": "SrTe", "space_group": "Fm-3m", "property": "point defect", "of": {"defect": "Te vacancy"}, "method": {"name": "DD-RSH-CAM supercell at one k-point, with the atoms held where r²SCAN+rVV10 left them after a search in PBEsol, and corrected for its size", "program": "VASP 6.6.1, with our DFT code for the band gap and the permittivities, and pydefect 0.10.1 for the correction", "known_error": "Seven anion vacancies' levels were 0.2 eV from measured ones on average."}, "notes": ["Charges from +2 to 0 were calculated, in a supercell of 54 atoms whose images lie 14.1 Å apart. There, at one mean-value k-point, away from Γ, VASP relaxed seven defect structures with PBEsol, and then, with r²SCAN+rVV10, the best at each charge that the defect held. A relaxation stops, often at its first step in the second functional, once it is predicted to gain under 4 meV more in the first or 8 meV in the second, and that gain is counted. One that runs out of steps may have up to 50 meV left. The size correction (after Kumagai and Oba) uses a static permittivity of 10.2.", "The remaining notes are on the crystal's structure and ground state.", "The gap in r²SCAN+rVV10 is typically 20 to 30% too narrow, by our tests.", "With spin–orbit coupling a gap in r²SCAN+rVV10 is usually too narrow, so it needn't be nearer the real one than the gap without."], "caution": "Some of these results are doubtful; see the notes after them.", "structure": {"cell": {"a": 6.666}, "sites": [["Sr", "4a", 0, 0, 0], ["Te", "4b", 0.5, 0.5, 0.5]], "relaxed_in": "r²SCAN+rVV10", "starting_structure": "a calculated one from the Materials Project"}, "values": {"host_band_gap_eV": 2.91, "stable_charges": [2, 1, 0], "further_charges_may_be_stable": true, "transition_levels": [{"charges": "+2/+1", "above_valence_band_eV": 1.42, "below_conduction_band_eV": 1.48}, {"charges": "+1/0", "above_valence_band_eV": 2.34, "below_conduction_band_eV": 0.57}]}, "ground_state": {"method": "r²SCAN+rVV10", "program": "our DFT code", "energy_above_hull_meV_per_atom": 0, "magnetic_order": "none"}, "notes_on_the_results": {"notes": ["VASP then ran DD-RSH-CAM on three of the defect's structures and on the perfect cell, with the atoms held. Those are the states that were stable in r²SCAN or might become so, and the hybrid hasn't tested any other charge. The valence-band top is the perfect cell's highest level, moved by r²SCAN's step from its k-point to the true top, and the gap of 2.9 eV is DD-RSH-CAM's by our DFT code. These values leave out spin–orbit coupling, which narrows the ground state's gap by 0.27 eV. DD-RSH-CAM's share of exact exchange falls from 100% at short range to 19% at long range, which is the inverse of the crystal's electronic permittivity, and is half way between at 0.4 Å.", "As the Fermi level rises through the gap, the defect's charge goes from +2 to +1, then 0. (+2/+1) lies 1.42 eV above the valence-band top and 1.48 eV below the conduction-band bottom. (+1/0) lies 2.34 eV above the valence-band top and 0.57 eV below the conduction-band bottom. No negative state was found to be stable in the gap.", "Counting from the valence-band top, the study from r²SCAN+rVV10's energies, in HSE06's gap of 2.4 eV, has (+2/+1) at 1.01 eV; (+1/0) at 2.05 eV. That puts (+2/+1) 1.43 eV and (+1/0) 0.40 eV below HSE06's conduction-band bottom.", "At a charge of +2, its 6 nearest Sr (at first 3.33 Å away) move about 0.25 Å outwards. At a charge of +1, with one unpaired electron and 64% of the atoms' spin on six Sr and two Te, its 6 nearest Sr (at first 3.33 Å away) move about 0.05 Å outwards. At a charge of 0, its 6 nearest Sr (at first 3.33 Å away) move about 0.05 Å inwards.", "No run was made at a negative charge, since the search stops where PBEsol shows no level of the defect's own for more electrons, so such a state isn't ruled out."]}, "run_times": {"this_property": ["Our DFT code, r²SCAN DFPT permittivity and Born charges with their ground state (2 atoms, 6×6×6 k-mesh, further k-points of its own for the field's response): 11 s on 4 vCPUs (AMD EPYC).", "Our DFT code, RPA@r²SCAN dielectric matrix at one q-point with its ground state (2 atoms, 2×2×2 k-mesh, 665 empty bands, 150 eV screening cutoff): 8 s on 4 vCPUs (AMD EPYC).", "Our DFT code, DD-RSH-CAM single point (2 atoms, 5×5×5 k-mesh): 8 s on 16 vCPUs (AMD EPYC).", "Our DFT code, DD-RSH-CAM's screened stand-in single point with band energies (2 atoms, 5×5×5 k-mesh, bands at 1 k-point): 10 s on 16 vCPUs (AMD EPYC).", "Our DFT code, r²SCAN single point, 2 runs (2 atoms): 5 s (8×8×8 k-mesh) and 6 s (5×5×5 k-mesh) on 4 vCPUs (AMD EPYC).", "Our DFT code, r²SCAN single point with band energies, 4 runs (2 atoms): from 4 s (5×5×5 k-mesh, bands at 6 k-points) to 6 s (5×5×5 k-mesh, bands at 12 k-points) on 4 vCPUs (AMD EPYC), summing to 21 s.", "Our DFT code, HSE06 single point with band energies (2 atoms, 5×5×5 k-mesh, bands at 1 k-point): 5 s on 16 vCPUs (AMD EPYC).", "Our DFT code, r²SCAN DFPT Γ-point phonons, permittivity and Born charges with their ground state (2 atoms, 6×6×6 k-mesh, further k-points of its own for the field's response): 11 s on 4 vCPUs (AMD EPYC).", "pydefect, finite-size charge corrections, 8 runs: 2 to 3 s each on 4 vCPUs, summing to 18 s.", "Its runs, timed or not, include those on the perfect crystal, and the semilocal search for the defect's structures."]}}